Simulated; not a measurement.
{"formula": "Sr3FeMoO7", "space_group": "I4mm", "property": "band gap and magnetic moments under pressure", "method": {"name": "r²SCAN+U (U = 2.5 eV on Fe and 2.7 eV on Mo), from cells of slightly less and more volume with the shape and atoms relaxed, at 0 K", "program": "dft", "known_error": "In our tests of r²SCAN on nine mostly stiff crystals without moments, the gap's dE/d ln V was on average 1.0 eV from the measured one and its dE/dP 7 meV per GPa, though a soft crystal's error per GPa can be many times that, and those tests say nothing of a magnet's slopes."}, "notes": ["The remaining notes are on the crystal's structure and ground state.", "The gap in r²SCAN+U may be too narrow, but a U on Mo or W can also open a gap in a crystal that is really a metal.", "r²SCAN+U can choose the wrong magnetic order, or give one to a crystal that really has none."], "structure": {"cell": {"a": 3.968, "c": 20.563}, "sites": [["Sr", "2a", 0, 0, 0], ["Sr", "2a", 0, 0, 0.1684], ["Sr", "2a", 0, 0, 0.3666], ["Fe", "2a", 0, 0, 0.5765], ["Mo", "2a", 0, 0, 0.7786], ["O", "2a", 0, 0, 0.4817], ["O", "2a", 0, 0, 0.6897], ["O", "2a", 0, 0, 0.8737], ["O", "4b", 0, 0.5, 0.0875], ["O", "4b", 0, 0.5, 0.2818]], "relaxed_in": "r²SCAN+U (U = 2.5 eV on Fe and 2.7 eV on Mo)", "starting_structure": "a calculated one from the Materials Project"}, "values": {"gap_slope_with_pressure_meV_per_GPa": -17.9, "gap_slope_with_log_volume_eV": 2.3, "least_direct_gap_slope_with_log_volume_eV": 2.08, "log_moment_slope_with_log_volume": 0.17, "hydrostatic_bulk_modulus_GPa": 128}, "ground_state": {"method": "r²SCAN+U", "program": "dft", "energy_above_hull_meV_per_atom": 5, "band_gap_eV": 1.06, "magnetic_order": "antiferromagnetic"}, "notes_on_the_results": {"notes": ["With 2% less and more volume (steps of 0.02 in ln V), and the shape and atoms relaxed, in the same magnetic order, the pressure changes by +2.73 and −2.41 GPa, which is a bulk modulus of 128 GPa. Each 1% of volume changes a by 0.27% and c by 0.47%.", "The r²SCAN+U gap changes by −45 meV when squeezed and by +47 meV when stretched, so dE/d ln V is 2.30 eV and dE/dP is −17.9 meV per GPa.", "The least direct gap changes by −40 meV when squeezed and by +43 meV when stretched, so its dE/d ln V is 2.08 eV and its dE/dP is −16.2 meV per GPa.", "The integral of the spin density's size, which is 0.46 μB per atom, changes by −0.34% when squeezed and by +0.33% when stretched, so d ln m/d ln V is 0.17."]}, "run_times": {"this_property": ["r²SCAN+U relaxation in a fixed cell, 8 runs (24 atoms, 128 k-points, spin-polarised): from 85 s (4 steps) to 4.7 min (6 steps) on 16 vCPUs (AMD EPYC), summing to 18 min.", "r²SCAN+U single point with band energies, 3 runs (24 atoms, 128 k-points, spin-polarised): from 37 s (bands at 28 k-points) to 72 s (bands at 54 k-points) on 16 vCPUs (AMD EPYC), summing to 2.5 min.", "Together these used 5.4 vCPU-hours."]}}